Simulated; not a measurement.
{"formula": "Mg2C", "space_group": "Fm-3m", "property": "point defect", "of": {"defect": "Mg vacancy"}, "method": {"name": "HSE06 supercell at one k-point, with the atoms held where r²SCAN left them after a search in PBEsol, and corrected for its size", "program": "VASP 6.6.1, with our DFT code for the band gap and the permittivities, and pydefect 0.10.1 for the correction", "known_error": "This sort of defect wasn't checked systematically, but donors' levels deeper than 0.1 eV were 0.3 eV from measured ones on average, and anion vacancies' 0.5 eV."}, "notes": ["At a charge of 0 or above, the vacancy's holes can bond the anions around it in many ways. So further starting structures brought those anions together, or moved one towards the empty site. The most promising new structures, if any, were also relaxed in r²SCAN, and count where it finds them clearly lower. A still lower one isn't ruled out.", "Only the nearest neighbours are listed, so longer bonds may be left out.", "The remaining notes are on the crystal's structure and ground state.", "The gap in r²SCAN is typically 20 to 30% too narrow, by our tests."], "caution": "Some of these results are doubtful; see the notes after them.", "values": {"host_band_gap_eV": 1.4, "stable_charges": null, "transition_levels": [{"charges": "+2/-2", "above_valence_band_eV": null, "below_conduction_band_eV": null}]}, "structure": {"cell": {"a": 5.422}, "sites": [["Mg", "8c", 0.25, 0.25, 0.25], ["C", "4a", 0, 0, 0]], "relaxed_in": "r²SCAN", "starting_structure": "a calculated one from the Materials Cloud three-dimensional crystals database, as copied in the data set Massive Atomic Diversity"}, "ground_state": {"method": "r²SCAN", "program": "our DFT code", "energy_above_hull_meV_per_atom": 161, "magnetic_order": "none"}, "notes_on_the_results": {"notes": ["Charges from +2 to −2 were calculated, in a supercell of 60 atoms whose images lie 10.1 Å apart. There, at one mean-value k-point, away from Γ, VASP relaxed 14 defect structures with PBEsol, and then, with r²SCAN, the best at each charge that the defect held. A relaxation stops, often at its first step in the second functional, once it is predicted to gain under 4 meV more in the first or 8 meV in the second, and that gain is counted. One that runs out of steps may have up to 50 meV left. The size correction (after Kumagai and Oba) uses a static permittivity of 15.1.", "VASP then ran HSE06 on four of the defect's structures and on the perfect cell, with the atoms held. Those are the states that were stable in r²SCAN or might become so, and the hybrid hasn't tested any other charge. The valence-band top is the perfect cell's highest level, moved by r²SCAN's step from its k-point to the true top, and the gap of 1.4 eV is HSE06's by our DFT code.", "As the Fermi level rises through the gap, the defect's charge seems to go from +2 to −2. (+2/−2) isn't settled: at a charge of 0, a further hole may well be held like the one before it, but this method can't show by how much. The charge of +2 may not be stable at all, since the state at a charge of −1 may lie lower.", "Counting from the valence-band top, the study from r²SCAN's energies, in the same gap, has (+2/−2) unsettled at 0.44 eV. Not all of that study's levels are settled.", "At a charge of −2, its 4 nearest C (at first 2.35 Å away) move about 0.15 Å outwards, and its 6 nearest Mg (at first 2.71 Å away) move about 0.35 Å inwards. At a charge of +2, one C atom nearby moves 2.9 Å, into the empty site, and then has 1 C at 1.28 Å.", "At a charge of +2, HSE06 leaves a force of 1.5 eV/Å, net of any in the perfect cell, on an atom, so that state might gain up to some tenths of an eV by relaxing.", "These further numbers aren't settled. By HSE06's own states, at +2, +1, 0 and −2, (+2/−2) lies 0.44 eV above the valence-band top."]}, "run_times": {"this_property": ["Our DFT code, r²SCAN single point (3 atoms, 6×6×6 k-mesh): 4 s on 4 vCPUs (AMD EPYC).", "Our DFT code, HSE06 single point with band energies, 2 runs (3 atoms, 7×7×7 k-mesh): 7 s (bands at 1 k-point) and 10 s (bands at 3 k-points) on 16 vCPUs (AMD EPYC).", "Our DFT code, r²SCAN single point with band energies (3 atoms, 432 k-points, bands at 4 k-points): 4 s on 4 vCPUs (AMD EPYC).", "Our DFT code, r²SCAN DFPT Γ-point phonons, permittivity and Born charges with their ground state (3 atoms, 7×7×7 k-mesh, further k-points of its own for the field's response): 9 s on 4 vCPUs (AMD EPYC).", "pydefect, finite-size charge corrections, 17 runs: 2 to 3 s each on 4 vCPUs, summing to 35 s.", "Its runs, timed or not, include those on the perfect crystal, and the semilocal search for the defect's structures."]}}